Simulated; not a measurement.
{"formula": "La4Ni3O8", "space_group": "I4/mmm", "property": "Bader charges", "method": {"name": "r²SCAN+U (U = 2.4 eV on Ni), with Bader's analysis of the density", "program": "our DFT code", "known_error": "In our tests on over 100 crystals, our DFT code's and VASP's mean charges of an element differed by 0.01 e in the median, and by about 0.3 e at most, in perchlorates, where our DFT code's match a calculation with all the electrons."}, "notes": ["Sites are numbered by element in the order of the structure's list, and are given only where an element's atoms differ by 0.05 e or more.", "A Bader charge is not an oxidation state: in a salt it's usually smaller, and in an alloy it also counts how the atoms share the space.", "Our own script averages the atoms' charges, and gives any maximum of the density on a bond between two like atoms of a non-metal or metalloid to those atoms.", "The remaining notes are on the crystal's structure and ground state.", "In our tests on oxides, the gap in r²SCAN with a U missed measured ones by 0.5 eV on average, and was about as often too wide as too narrow.", "r²SCAN+U can choose the wrong magnetic order, or give one to a crystal that really has none."], "caution": "The crystal's structure or ground state is in some doubt; see the notes after the results.", "structure": {"cell": {"a": 4.026, "c": 25.65}, "sites": [["La", "4e", 0, 0, 0.2993], ["La", "4e", 0, 0, 0.4339], ["Ni", "2a", 0, 0, 0], ["Ni", "4e", 0, 0, 0.1196], ["O", "4c", 0, 0.5, 0], ["O", "4d", 0, 0.5, 0.25], ["O", "8g", 0, 0.5, 0.1252]], "relaxed_in": "r²SCAN+U (U = 2.4 eV on Ni)", "starting_structure": "a measured one from the Crystallography Open Database"}, "values": {"mean_charges_e": {"La": 2.08, "Ni": 0.81, "O": -1.35}, "charges_of_unlike_sites_e": {"La1": 2.11, "La2": 2.06, "Ni1": 0.87, "Ni2": 0.78}, "mean_basin_volumes_Å3": {"La": 17.7, "Ni": 12.4, "O": 12.5}}, "ground_state": {"method": "r²SCAN+U", "program": "our DFT code", "energy_above_hull_meV_per_atom": 122, "magnetic_order": "antiferromagnetic"}, "notes_on_the_results": {"notes": ["The remaining notes are on the crystal's structure and ground state.", "The lowest calculated mixture of competing phases rests on the fitted energy of Ni, with which that metal's compounds are usually off by 0.1 eV for each of its atoms, and seldom by over 0.3. Alloys and other metal-rich compounds of Ni are left out in r²SCAN+U, and one of them might lower the mixture."]}, "run_times": {"this_property": ["Our DFT code, r²SCAN+U single point with Bader charges (30 atoms, 100 k-points, spin-polarised): 89 s on 16 vCPUs (Intel Xeon)."]}}